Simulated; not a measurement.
{"formula": "Rh2Si", "space_group": "Pnma", "property": "relaxed structure and ground state", "method": {"name": "BEEF-vdW", "program": "VASP 6.6.1", "in_general": "The crystal is relaxed with density functional theory in VASP, a plane-wave PAW code, using BEEF-vdW, a nonlocal van der Waals functional that was trained on molecules, solids and surfaces, with spin. DFT starts from a learned potential's guess (PET-MAD or PET-OMat) where that lies near the starting structure, and from the starting structure too where the guess goes far. A few collinear magnetic orders are tried wherever a moment survives, and the relaxation keeps the starting symmetry unless such an order lowers it. All this is at 0 K, for perfectly ordered crystals, without zero-point energy, spin–orbit coupling or a Hubbard U. VASP gives the energies, forces and stresses, and our own optimiser moves the atoms and the cell, with the stress corrected for the finite cutoff."}, "values": {"volume_Å3_per_atom": 13.56, "density_g_per_cm3": 9.55, "formation_energy_eV_per_atom": -0.708, "band_gap_eV": 0.0, "magnetic_order": "none"}, "structure": {"cell": {"a": 5.528, "b": 3.966, "c": 7.423}, "sites": [["Rh", "4c", 0.0263, 0.25, 0.1951], ["Rh", "4c", 0.1576, 0.25, 0.5703], ["Si", "4c", 0.2237, 0.25, 0.8937]], "relaxed_in": "BEEF-vdW", "starting_structure": "a calculated one from the Materials Project", "before_relaxation": {"space_group": "Pnma", "cell": {"a": 5.457, "b": 3.926, "c": 7.376}, "sites": [["Rh", "4c", 0.027, 0.25, 0.1964], ["Rh", "4c", 0.159, 0.25, 0.5699], ["Si", "4c", 0.2232, 0.25, 0.8937]]}}, "notes_on_the_results": {"notes": ["Relaxed Rh₂Si: space group Pnma, 12 atoms in the primitive cell, 13.56 Å³ per atom, 9.55 g/cm³", "Neighbours: Rh1 has 5 Si (1 at 2.49, 2 at 2.51 and 2 at 2.83 Å) and 8 Rh at 2.80 to 2.88 Å. Rh2 has 4 Si (1 at 2.41, 1 at 2.43 and 2 at 2.47 Å) and 8 Rh at 2.80 to 2.88 Å. Si has 9 Rh (7 at 2.41 to 2.51 and 2 at 2.83 Å). The shortest Si–Si distance is 3.49 Å.", "Formation energy: −0.708 eV per atom, from fcc Rh (space group Fm-3m) and Si (space group Fd-3m).", "Magnetism: no moments. No lower state came from starting with parallel or opposed spins.", "Band gap (BEEF-vdW): none, so it is a metal. The density of states at the Fermi level, averaged over about 0.1 eV, is 0.84 per eV per atom."]}, "run_times": {"this_calculation": ["VASP, BEEF-vdW single point, 9 runs (12 atoms): from 74 s (144 k-points, light settings) to 5.8 min (144 k-points, spin-polarised, light settings) on 16 vCPUs, summing to 33 min.", "The learned potential PET-OMat, finite-difference Hessian to precondition DFT's relaxation (12 atoms): 8 s on 4 vCPUs (Intel Xeon).", "VASP, BEEF-vdW relaxation (12 atoms, 120 k-points, 5 steps): 12 min on 16 vCPUs (AMD EPYC).", "VASP, BEEF-vdW single point with band energies (12 atoms, 280 k-points, bands at 150 k-points): 6.3 min on 16 vCPUs (AMD EPYC).", "Together these used 14 vCPU-hours."]}}